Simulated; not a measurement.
{"formula": "PdP2O6", "space_group": "Pmna", "property": "Seebeck coefficient against doping and temperature", "of": {"carriers": "electrons"}, "method": {"name": "Boltzmann equation at a constant relaxation time, on HSE06's bands with spin–orbit coupling, as our own script fitted them to its levels and r²SCAN's", "program": "The DFT code and BoltzTraP2 26.3.1", "known_error": "In our only tests with gaps over 1 eV in r²SCAN, on three oxides and TiCoSb, whose gaps reach 2.2 eV, it fell short of all 14 measured coefficients, typically by a third. Our checks add no k-points between the lines that a note describes, so a value can occasionally be off by several times what they show, above all where many bands cross near an edge, as in a supercell."}, "notes": ["Each mass is that of one parabolic band with as many electrons and the same conductivity or Seebeck coefficient.", "The values without an axis are for grains of all orientations side by side.", "While one sign of carrier conducts, the coefficient depends on how the relaxation time changes with energy, and not on its length. The second set of values has scattering in proportion to the density of states, which in doped crystals missed measurements by more, nearly always falling short, and sometimes had the wrong sign.", "Doping only moves the Fermi level in the static crystal's bands, which is crude at 10²¹ per cm³. Phonon drag and polarons are left out, and whether the crystal can be so doped or so heated isn't calculated.", "The remaining notes are on the crystal's structure and ground state.", "In our tests on compounds of Rh, Ir, Pd, Pt or Au with oxygen or a halogen, the gap in r²SCAN was typically 30 to 50% narrower than HSE06's, which may itself be too wide."], "caution": "Some of these results are doubtful; see the notes after them.", "structure": {"cell": {"a": 12.493, "b": 4.583, "c": 4.271}, "sites": [["Pd", "2a", 0, 0, 0], ["P", "4f", 0.1722, 0.5, 0], ["O", "4g", 0.25, 0.3523, 0.25], ["O", "8i", 0.1135, 0.2642, 0.8287]], "relaxed_in": "r²SCAN", "starting_structure": "a measured one from the Crystallography Open Database"}, "values": {"net_doping_per_cm3": [1e+18, 1e+19, 1e+20, 1e+21], "seebeck_coefficient_microvolt_per_K": {"300 K": [-726, -528, -330, -142], "600 K": [-785, -587, -388, -190], "900 K": [-806, -608, -409, -208]}, "seebeck_coefficient_with_scattering_by_density_of_states_microvolt_per_K": {"300 K": [-681, -483, -286, -106], "600 K": [-756, -557, -359, -164], "900 K": [-785, -587, -388, -189]}, "seebeck_coefficient_by_axis_microvolt_per_K": {"a": {"300 K": [-702, -504, -306, -114], "600 K": [-759, -561, -363, -164], "900 K": [-785, -587, -388, null]}, "b": {"300 K": [-756, -558, -360, -170], "600 K": [-807, -608, -410, -209], "900 K": [-820, -622, -423, -221]}, "c": {"300 K": [-750, -551, -354, -165], "600 K": [-803, -604, -406, -206], "900 K": [-818, -619, -421, -219]}}, "conductivity_over_relaxation_time_1e18_per_ohm_m_s": {"300 K": [0.0054, 0.054, 0.54, 4.7], "600 K": [0.0038, 0.038, 0.38, 3.5], "900 K": [0.0028, 0.028, 0.28, 2.6]}, "conductivity_over_relaxation_time_by_axis_1e18_per_ohm_m_s": {"a": {"300 K": [0.009, 0.09, 0.88, 6.9], "600 K": [0.0051, 0.051, 0.5, 4.3], "900 K": [0.0034, 0.034, 0.33, null]}, "b": {"300 K": [0.0064, 0.064, 0.64, 6.4], "600 K": [0.0056, 0.056, 0.56, 5.4], "900 K": [0.0045, 0.045, 0.44, 4.2]}, "c": {"300 K": [0.0009, 0.009, 0.09, 0.88], "600 K": [0.00075, 0.0075, 0.075, 0.72], "900 K": [0.0006, 0.0059, 0.059, 0.56]}}, "fermi_level_above_the_conduction_band_bottom_eV": {"300 K": [-0.16, -0.1, -0.04, 0.04], "600 K": [-0.38, -0.26, -0.14, -0.01], "900 K": [-0.61, -0.43, -0.25, -0.06]}, "conductivity_mass_in_electron_masses": {"300 K": [5.2, 5.2, 5.3, 5.9], "600 K": [7.4, 7.4, 7.5, 8.1], "900 K": [10, 10, 10, 11]}, "seebeck_mass_in_electron_masses": {"300 K": [6.1, 6.0, 6.0, 5.7], "600 K": [4.8, 4.8, 4.8, 4.4], "900 K": [3.8, 3.7, 3.7, 3.4]}, "highest_power_factor_over_relaxation_time_1e10_W_per_m_K2_s": {"300 K": 10, "600 K": 13, "900 K": 11}, "doping_at_that_power_factor_per_cm3": {"300 K": 7e+20, "600 K": 1e+21, "900 K": 1e+21}, "seebeck_coefficient_at_that_power_factor_microvolt_per_K": {"300 K": -175, "600 K": -190, "900 K": -208}, "gap_of_these_bands_eV": 3.95}, "ground_state": {"method": "r²SCAN", "program": "dft", "energy_above_hull_meV_per_atom": 0, "magnetic_order": "none"}, "notes_on_the_results": {"notes": ["The electrons are so heavy that they may hop rather than move in bands, which the calculation assumes.", "The bands are r²SCAN's, corrected by a fit to HSE06's own levels at 38 k-points. Near the edges the fit misses a point that is left out of it by about 3 meV, on average.", "The bands have a gap of 3.95 eV, against a gap of 2.17 eV in r²SCAN with spin–orbit coupling.", "The sums count the calculated bands' states within 1.2 eV of the band edges, with BoltzTraP2's limit on the Fermi function's argument (fd._FD_XMAX) set to 60. For the second set, our script finds the mean squared velocity at each energy in bins of 0.005 meV, on up to eight randomly shifted k-meshes.", "BoltzTraP2 interpolated the bands from 450 k-points that symmetry leaves distinct, and misses further points near the edges by about 1 meV. The crystal's lattice planes lie up to 12.5 Å apart, so each k-point near a band edge was put on a line of 16 across the zone, at right angles to those planes. As a check, the sums were repeated with lines of half as many, and with a Fourier series that is smoother from one line to the next, each time with other random shifts. That changes the given tables of Seebeck coefficients and conductivities by 5% or less, with a coefficient's size taken as at least 86 μV/K and at most 500. Any that it changes by over 5%, or doesn't give, is null, as is an axis's coefficient wherever its conductivity is. So is any mass or power factor that rests on one, or itself changes by over 10%, or whose best doping isn't settled.", "The highest power factor is sought among the dopings of 10¹⁷ to 10²¹ per cm³ that give the coefficient the carriers' own sign, and leave the Fermi level within 0.5 eV of the gap. At 600 and 900 K it is still rising at one of those limits."]}, "run_times": {"this_property": ["r²SCAN+SOC single point with band energies, 4 runs (18 atoms, 40 k-points): from 12 s (bands at 8 k-points) to 21 s (bands at 69 k-points) on 16 vCPUs (AMD EPYC), summing to 67 s.", "Gaussian-process model of a hybrid's correction to the bands, 3 runs: 1 s each on 4 vCPUs (Intel Xeon), summing to 3 s.", "HSE06+SOC single point with band energies, 2 runs (18 atoms, 18 k-points, light settings): 71 s (bands at 12 k-points) and 1.8 min (bands at 18 k-points) on 16 vCPUs (AMD EPYC).", "r²SCAN+SOC single point with band energies, 4 runs (18 atoms, 40 k-points): from 39 s (bands at 92 k-points) to 1.8 min (bands at 91 k-points) on 16 vCPUs (Intel Xeon), summing to 4.0 min.", "BoltzTraP2, band interpolation and Boltzmann transport, 3 runs (18 atoms, 10 bands): from 22 s (250 irreducible k-points) to 28 s (450 irreducible k-points) on 4 vCPUs (Intel Xeon), summing to 78 s.", "Together these used 2.2 vCPU-hours."]}}